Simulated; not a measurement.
{"formula": "GdRu4B4", "space_group": "I4_1/acd", "property": "altermagnetism and spin splitting", "method": {"name": "r²SCAN", "program": "The DFT code and BoltzTraP2 26.3.1", "known_error": "Its classing of a given order agreed with a second analysis for all 137 antiferromagnets in our tests, and r²SCAN overstated the largest splitting by 40% in the one metal that we set against photoemission (Yang et al., arXiv:2405.12575)."}, "notes": ["These values belong to the calculated collinear order, which may well not be the real one, and another order would have others.", "The remaining notes are on the crystal's structure and ground state.", "r²SCAN can choose the wrong magnetic order in a metal."], "caution": "Some of these results are doubtful; see the notes after them.", "values": {"is_altermagnet": true, "largest_spin_moment_within_a_sphere_μB": 7.01, "wave_type": "d", "mean_splitting_in_the_top_1_eV_of_filled_states_eV": 0.014, "mean_splitting_in_the_bottom_1_eV_of_empty_states_eV": 0.023, "largest_splitting_in_those_filled_states_eV": 0.08, "largest_spin_polarisation_of_a_current_percent": 6, "is_clearly_below_other_sorts_of_order": false, "best_other_order_less_best_altermagnet_meV_per_magnetic_atom": 1.4}, "structure": {"origin_choice": 2, "cell": {"a": 7.464, "c": 15.02}, "sites": [["Gd", "8b", 0, 0.25, 0.125], ["Ru", "32g", 0.1153, 0.1027, 0.4366], ["B", "32g", 0.1419, 0.0831, 0.2936]], "relaxed_in": "r²SCAN", "starting_structure": "a calculated one from the Open Quantum Materials Database"}, "ground_state": {"method": "r²SCAN", "program": "dft", "energy_above_hull_meV_per_atom": 0, "magnetic_order": "antiferromagnetic", "kind_of_order_is_decided_in_this_method": false}, "notes_on_the_results": {"notes": ["In the calculated order, spins are opposed in all of the Gd–Gd pairs at 5.28 Å and in half at 5.29 Å. The real crystal's pattern can be another.", "It is an altermagnet, of d-wave type. No translation or inversion takes one spin's atoms to the other's, but a fourfold screw rotation does. So the two spins' bands are split, with a sign that changes across two surfaces through Γ. Of the orders that were searched, the best that isn't an altermagnet lies within 4 meV per Gd of it, which is too close to rank. That compares the best order of each sort on the structure and k-points of the search's rougher runs, and so leaves out what each gains by relaxing. An order that alternates from cell to cell is no altermagnet. For each of the 3 distinct ways to double the cell, the one that is most like this order was also run, with no atom moved from this order's own relaxed structure. The lowest of those, which alternates across the (110) planes, lies within 4 meV per Gd of it, which is too close to rank. The energy that is given for the best other order counts the lowest of the doubled cells too.", "The splittings leave out spin–orbit coupling, and are between each band and the same band of the other spin at its k-point. A mean splitting is over a mesh of 251 k-points that is skewed to keep off the planes where symmetry allows no splitting. The largest splitting found in the top 1 eV of the filled states is 0.080 eV, between −0.04 and +0.04 eV from the Fermi level, at a point near k = (0.6, 0.4, 0). Bands are paired in order of energy, which understates a splitting where they cross. By BoltzTraP2, at 300 K and with one relaxation time for both spins, a current is polarised by up to 6%, one way along [1 1 0] and the other way along [1 −1 0]. Here k is in the reciprocal axes of the conventional cell.", "The remaining notes are on the crystal's structure and ground state.", "The magnetic order is undecided, since the lowest states are too close to rank with confidence."]}, "run_times": {"this_property": ["r²SCAN single point with band energies (36 atoms, 245 k-points, bands at 125 k-points, spin-polarised): 2.8 min on 16 vCPUs (AMD EPYC).", "BoltzTraP2, band interpolation and Boltzmann transport for one spin (36 atoms, 15 bands, 110 irreducible k-points): 3 s on 16 vCPUs (AMD EPYC).", "r²SCAN single point, 4 runs (spin-polarised): from 28 s (36 atoms, 128 k-points) to 4.3 min (72 atoms, 64 k-points) on 16 vCPUs, summing to 7.9 min.", "Together these used 2.9 vCPU-hours."]}}